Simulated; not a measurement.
{"formula": "CaInAlS4", "space_group": "Cmcm", "property": "surface energy and band edges", "of": {"face": "(1 1 0)", "termination": "InAl, with S at 0.46 Å beneath it as cut"}, "method": {"name": "r²SCAN on a slab, with HSE06 for the band edges that are marked so", "program": "dft", "known_error": "In our tests on ten faces, ionisation energies were on average 0.4 eV off in HSE06 and 0.8 in r²SCAN, and up to 1.1 and 1.7 too low (MgO), and seven faces' affinities 0.3 and 0.4 eV off on average, and up to 0.9 and 1.2; the surface energy is untested."}, "notes": ["The cut breaks 3.7 Al–S (2.28 Å) and 3.7 In–S (2.52 Å) bonds per nm², for the two new faces together.", "The slab is bare and stoichiometric. A learned potential (PET-OMat) chose its cut and starting positions, from which r²SCAN relaxed it, with its middle held. A reconstruction may have been missed.", "The remaining notes are on the crystal's structure and ground state.", "The gap in r²SCAN is typically 20 to 30% too narrow, by our tests."], "caution": "Some of these results are doubtful; see the notes after them.", "values": {"surface_energy_J_per_m2": 0.52, "ionisation_energy_eV": 6.44, "electron_affinity_eV": 4.52, "ionisation_energy_hse06_eV": 6.88, "electron_affinity_hse06_eV": 4.34, "gap_at_face_eV": 1.92, "tensile_surface_stress_averaged_over_directions_N_per_m": 0.4, "outer_atoms_move_out_from_slab_middle_A": {"In": -0.73, "Al": -0.61}}, "structure": {"cell": {"a": 7.555, "b": 11.586, "c": 7.733}, "sites": [["Ca", "4a", 0, 0, 0], ["In", "4c", 0, 0.3543, 0.25], ["Al", "4c", 0, 0.6413, 0.25], ["S", "8f", 0, 0.242, 0.5186], ["S", "8g", 0.2287, 0.5123, 0.25]], "relaxed_in": "r²SCAN", "starting_structure": "a calculated one from the Alexandria database", "slab": {"atoms": 42, "thickness_A": 19.0, "surface_cell": {"a": 6.92, "b": 7.73, "gamma": 90.0}}}, "ground_state": {"method": "r²SCAN", "program": "dft", "energy_above_hull_meV_per_atom": 35, "magnetic_order": "none"}, "notes_on_the_results": {"notes": ["Another cut of this face, which the learned potential puts about as low or lower, wasn't calculated to the end or failed a check."]}, "run_times": {"this_property": ["The learned potential PET-OMat, first guess at the structure, which DFT may not use (14 atoms): 12 s on 4 vCPUs (Intel Xeon).", "The learned potential PET-OMat, screening and relaxations of candidate slabs, 3 runs (at most 128 atoms): from 73 s (1 face) to 8.6 min (13 faces) on 16 vCPUs (AMD EPYC), summing to 12 min.", "r²SCAN relaxation in a fixed cell, 8 runs (cell with vacuum): from 15 s (42 atoms, 9 k-points, 6 steps) to 51 s (84 atoms, 6 k-points, 7 steps) on 16 vCPUs, summing to 3.5 min.", "r²SCAN single point, 8 runs: from 9 s (14 atoms, 36 k-points) to 46 s (28 atoms, 9 k-points, cell with vacuum) on 4 vCPUs, summing to 3.5 min.", "r²SCAN single point, 6 runs (cell with vacuum): from 8 s (56 atoms, 2 k-points) to 32 s (84 atoms, 6 k-points) on 16 vCPUs (AMD EPYC), summing to 1.7 min.", "r²SCAN single point with band energies, 4 runs (cell with vacuum): from 27 s (42 atoms, 9 k-points, bands at 16 k-points) to 99 s (84 atoms, 6 k-points, bands at 17 k-points) on 16 vCPUs, summing to 3.3 min.", "r²SCAN single point with band energies, 2 runs (14 atoms, bands at 1 k-point): 9 s (36 k-points) and 9 s (3×3×3 k-mesh) on 4 vCPUs (Intel Xeon).", "HSE06 single point, 4 runs: from 14 s (14 atoms, 36 k-points) to 56 s (56 atoms, 2 k-points, cell with vacuum) on 16 vCPUs, summing to 2.2 min.", "Together these used 6.3 vCPU-hours.", "These runs were for 4 cuts of its faces together."]}}